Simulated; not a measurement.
{"formula": "RbPrCr2O8", "space_group": "P-3m1", "property": "relaxed structure and formation energy", "method": {"name": "r²SCAN", "program": "our DFT code", "known_error": "On compounds of trivalent lanthanides with 4f in the core in our tests, it missed measured volumes by 1.5% and five formation enthalpies by 0.1 eV per atom on average. Its competing phases and elements may have used any of our builds. Put on one zero, their energies agreed within 0.13 meV per atom in nine of ten, but about one magnetic run in fifty ended in another state."}, "notes": ["A learned potential took the relaxation's first steps, and DFT finished it. No distortion of lower symmetry was looked for, except any that an order of spins or orbitals brings, so the crystal may be unstable against one.", "The hull is built from a list of measured and predicted phases of these elements, in the same method. Most of those were relaxed by a learned potential and then loosely by DFT, which in a few left the potential's cell as it was.", "A label such as O1 counts that element's sites, in the structure's order.", "Our list of phases has no other structure of this formula, so none was compared.", "Pr is calculated as trivalent, with its 4f electrons held in the core, so their moment and levels are left out. Its PAW file is pslibrary's, regenerated with an added f projector that was set by agreement with VASP.", "Holding 4f in the core leaves false steps in formation energy from one lanthanide to the next. In our tests against measurement, and relative to La₂O₃, the sesquioxides in plain r²SCAN are bound too weakly by 0.4 eV for each Pr, 0.25 for Nd and 0.1 for Sm, and too strongly by up to 0.1 for Tb to Er and 0.2 for Tm. Gd's and Lu's, with 4f in the valence, are 0.15 and 0.2 too weak on that scale. The steps are smaller in alloys. The energy above the hull mostly cancels these steps. A frozen 4f shell overstates the lanthanides' contraction. In our r²SCAN tests against measured cells, insulators' volumes were typically 2% too large with Pr or Nd and 1 to 2% too small with Dy to Tm, against 0.5% too large with Y, La or Lu. Pr's filled 4f level can really lie above the anions' bands, and narrow the gap greatly. Pr₂O₃'s measured optical gap is 3.9 eV (quoted by Boust et al., arXiv:2110.00400), while in our test HSE06 gave 5.3 with Pr's 4f shell frozen.", "The gap in r²SCAN is usually too narrow, unless a real 4f level lies inside it."], "structure": {"cell": {"a": 5.841, "c": 7.961}, "sites": [["Rb", "1a", 0, 0, 0], ["Pr", "1b", 0, 0, 0.5], ["Cr", "2d", "1/3", "2/3", 0.2388], ["O", "2d", "1/3", "2/3", 0.0387], ["O", "6i", 0.1791, 0.8209, 0.3079]], "relaxed_in": "r²SCAN", "before_relaxation": {"source": "a calculated one from the Alexandria database", "space_group": "P-3m1", "cell": {"a": 5.908, "c": 8.179}, "sites": [["Rb", "1a", 0, 0, 0], ["Pr", "1b", 0, 0, 0.5], ["Cr", "2d", "1/3", "2/3", 0.2469], ["O", "2d", "1/3", "2/3", 0.0487], ["O", "6i", 0.1784, 0.8216, 0.3147]]}}, "values": {"formation_energy_eV_per_atom": -2.349, "energy_above_hull_meV_per_atom": 12, "band_gap_eV": 3.01, "gap_is_direct": true, "least_direct_gap_eV": 3.01, "density_g_per_cm3": 3.24, "volume_Å3_per_atom": 19.6, "magnetic_order_without_4f_moments": "none", "dimensions_of_bonding": 3, "is_polar": false, "nearest_neighbours_Å": {"Cr–O": 1.59, "Pr–O": 2.37, "Rb–O": 3.05}, "neighbours": {"Rb": "12 O (6 at 3.05 and 6 at 3.39 Å)", "Pr": "6 O at 2.37 Å [PrO₆ octahedron, angles 83 to 97°]", "Cr": "4 O (1 at 1.59 and 3 at 1.65 Å) [CrO₄ tetrahedron]", "O1": "1 Cr at 1.59 Å and 3 Rb at 3.39 Å", "O2": "1 Cr at 1.65 Å, 1 Pr at 2.37 Å and 1 Rb at 3.05 Å"}, "shortest_distances_of_other_pairs_Å": {"Rb–Cr": 3.87, "Pr–Cr": 3.96, "Rb–Pr": 3.98}, "lowest_mixture_of_other_formulas": [{"formula": "Pr2Cr3O12", "space_group": "Fddd", "share_of_atoms": 0.708, "formation_energy_eV_per_atom": -2.448, "structure_is_by_analogy": true}, {"formula": "Rb2CrO4", "space_group": "Pnma", "share_of_atoms": 0.292, "formation_energy_eV_per_atom": -2.148, "structure_is_from": "the Materials Project"}], "energy_above_that_mixture_meV_per_atom": 12}, "notes_on_the_results": {"notes": ["Through its 6 O, Pr shares corners with 6 Cr. Through its 4 O, Cr shares corners with 3 Pr. That count leaves out Rb.", "The formation energy is relative to bcc Rb, double hcp Pr, antiferromagnetic bcc Cr and O₂ molecules.", "The relaxed crystal is itself among the listed phases, one from Alexandria.", "No moments survive from a start with parallel spins.", "The band gap is direct, at Γ."]}, "run_times": {"relaxation_and_ground_state": ["The learned potential PET-OMat, first guess at the structure, which DFT may not use (12 atoms): 8 s on 4 vCPUs (Intel Xeon).", "Our DFT code, r²SCAN single point, 2 runs (12 atoms): 13 s (48 k-points, spin-polarised) and 13 s (240 k-points) on 4 vCPUs (Intel Xeon).", "Our DFT code, r²SCAN relaxation (12 atoms, 48 k-points, 7 steps): 15 s on 4 vCPUs (Intel Xeon).", "Our DFT code, r²SCAN single point with band energies, 2 runs (12 atoms, 48 k-points): 8 s (bands at 8 k-points) and 16 s (bands at 38 k-points) on 4 vCPUs (Intel Xeon).", "Together these used 4.9 vCPU-minutes."]}}